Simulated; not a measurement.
{"formula": "TiSnSb", "space_group": "Fddd", "property": "orbital make-up of the electronic states", "method": {"name": "r²SCAN, with Löwdin's projections of the states", "program": "our DFT code", "known_error": "In our tests on 61 crystals, our DFT code and VASP agreed within 0.05 eV on a centre and 1 point on a share nine times in ten, but another choice of orbitals often changes a share by 10 to 60% of itself, and typically moves a centre by 0.1 eV, or by 0.3 for an early metal's d and 0.7 for a metal's p."}, "notes": ["Our DFT code projects the states on free atoms' orbitals, made orthogonal by Löwdin's method, and our own script averages over energy, so counts and shares are approximate.", "A shell's centre is the mean energy of the middle 80% of its filled states, over all its element's atoms, and its marks are the means around their 10% and 90% points. Its count includes its share of the bonds, so a formally empty shell has one too.", "Energies are from the Fermi level, and states are counted down to −17 eV. A shell may have gaps between its marks, so its centre is a mean and needn't be a level. Weight in a distant band can pull a mark far out, and the centre too.", "Densities of states are of both spins, and are converged to about 5%, except beside narrow peaks and in dips. Those at the Fermi level are averaged over about 0.1 eV, so beside a steep edge they take in its tail.", "The rest of the states lies in shells that aren't named, such as most elements' outer s, or in no orbital, as between the atoms. Most metals' empty p shells aren't projected on, so their neighbours' counts and shares take in part of that weight.", "These states are calculated without spin–orbit coupling, which would split Sb 5p and Sn 5p.", "The remaining notes are on the crystal's structure and ground state.", "r²SCAN puts grey tin, the reference for Sn, about 0.1 eV per atom too far below white tin, the metal (against the real difference in Mehl et al., arXiv:2010.07168). So a metal's formation energy can be about 0.1 eV too high for each Sn atom, as our fit to measured intermetallics also finds, with a wide scatter. That changes its energy above the hull only where elemental Sn is a competing phase."], "structure": {"origin_choice": 2, "cell": {"a": 5.473, "b": 9.809, "c": 19.508}, "sites": [["Ti", "16g", 0.125, 0.125, 0.2514], ["Sn", "16f", 0.125, 0.2917, 0.125], ["Sb", "16g", 0.125, 0.125, 0.548]], "relaxed_in": "r²SCAN", "starting_structure": "a measured one from the Crystallography Open Database"}, "values": {"filled_shells": {"Ti 3d": {"electrons_per_atom": 3.0, "centre_eV": -1.36, "lower_mark_eV": -4.6, "upper_mark_eV": -0.2}, "Sn 5s": {"electrons_per_atom": 1.5, "centre_eV": -6.94, "lower_mark_eV": -9.3, "upper_mark_eV": -3.0}, "Sn 5p": {"electrons_per_atom": 2.6, "centre_eV": -2.78, "lower_mark_eV": -7.8, "upper_mark_eV": -0.6}, "Sb 5s": {"electrons_per_atom": 1.7, "centre_eV": -9.22, "lower_mark_eV": -11.3, "upper_mark_eV": -4.7}, "Sb 5p": {"electrons_per_atom": 3.4, "centre_eV": -2.95, "lower_mark_eV": -6.7, "upper_mark_eV": -0.7}}, "states_at_the_fermi_level_per_eV_per_atom": 0.52, "mean_states_per_eV_per_atom_in_ranges_from_the_fermi_level": {"−1.5 to 0 eV": 0.85, "−0.3 to 0 eV": 0.7, "0 to 0.3 eV": 0.44, "0 to 1.5 eV": 0.49}, "shares_at_the_fermi_level_percent": {"Ti 3d": 57, "Sn 5p": 19, "Sb 5p": 18, "Sb 5s": 1, "Sn 5s": 1, "the rest": 4}, "states_at_the_fermi_level_per_eV_per_atom_of_its_element": {"Ti 3d": 0.89, "Sn 5s": 0.013, "Sn 5p": 0.3, "Sb 5s": 0.013, "Sb 5p": 0.28}}, "ground_state": {"method": "r²SCAN", "program": "our DFT code", "energy_above_hull_meV_per_atom": 49, "magnetic_order": "none"}, "notes_on_the_results": {"notes": ["Within 1.5 eV of the Fermi level the density of states, per eV and atom and averaged over about 0.1 eV, is highest (0.95) at −0.45 eV. It stays above half of that from −2.08 to +0.08 eV. Within 1.5 eV of the Fermi level it is lowest (0.31) at +0.55 eV."]}, "run_times": {"this_property": ["Our DFT code, r²SCAN single point with density of states (12 atoms, 8×8×8 k-mesh, 14×14×14 k-mesh for the density of states): 52 s on 16 vCPUs (AMD EPYC)."]}}